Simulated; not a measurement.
{"formula": "SrHfO3", "space_group": "P4/mbm", "property": "electronic permittivity and Born charges", "method": {"name": "HSE06 perturbation theory, with the ions held, on the structure from r²SCAN", "program": "dft", "known_error": "In our tests of HSE06 on 19 crystals without moments, the electronic permittivity was typically 2% from the measured one, and at worst 35% too low."}, "notes": ["The indices and the reflectance, at normal incidence, hold well below the gap and above the vibrations, and the polarisability is by Clausius and Mossotti's relation. A single permittivity is a mean over directions, and the single index and the reflectance follow from the mean electronic permittivity. The principal indices are listed lowest first, and the birefringence is their spread.", "Tensors have x along a and y in the plane of a and b, and a Born tensor is that of the atom at its site's listed position, with a row for each direction of the field. An element's sites are numbered in the structure's order.", "The structure's stability wasn't tested in HSE06.", "The values leave out spin–orbit coupling.", "The remaining notes are on the crystal's structure and ground state.", "The gap in r²SCAN is typically 20 to 30% too narrow, by our tests."], "caution": "The crystal's structure or ground state is in some doubt; see the notes after the results.", "structure": {"cell": {"a": 5.748, "c": 4.152}, "sites": [["Sr", "2c", 0, 0.5, 0.5], ["Hf", "2a", 0, 0, 0], ["O", "2b", 0, 0, 0.5], ["O", "4g", 0.1983, 0.6983, 0]], "relaxed_in": "r²SCAN", "starting_structure": "a calculated one from the Materials Project"}, "values": {"electronic_permittivity": 3.88, "refractive_index": 1.97, "principal_refractive_indices": [1.966, 1.966, 1.981], "birefringence": 0.015, "reflectance_below_the_gap": 0.107, "electronic_polarisability_Å3_per_formula_unit": 8.02, "electronic_permittivity_tensor": [[3.86, 0, 0], [0, 3.86, 0], [0, 0, 3.92]], "born_charges_e": [{"site": "Sr", "mean": 2.55, "tensor": [[2.48, 0.17, 0], [0.17, 2.48, 0], [0, 0, 2.69]]}, {"site": "Hf", "mean": 5.53, "tensor": [[5.52, -0.3, 0], [0.3, 5.52, 0], [0, 0, 5.55]]}, {"site": "O1", "mean": -2.68, "tensor": [[-1.81, 0.03, 0], [-0.03, -1.81, 0], [0, 0, -4.41]]}, {"site": "O2", "mean": -2.7, "tensor": [[-3.1, 1.23, 0], [1.23, -3.1, 0], [0, 0, -1.91]]}]}, "ground_state": {"method": "r²SCAN", "program": "dft", "energy_above_hull_meV_per_atom": 13, "magnetic_order": "none"}, "notes_on_the_results": {"notes": ["The remaining notes are on the crystal's structure and ground state.", "The crystal lies 13 meV per atom above another structure of this formula, one from the Materials Project in space group Pnma."]}, "run_times": {"this_property": ["HSE06 single point (10 atoms, 16 k-points): 4 s on 16 vCPUs (AMD EPYC).", "HSE06 DFPT permittivity and Born charges with their ground state (10 atoms, 16 k-points, further k-points of its own for the field's response): 28 s on 16 vCPUs (AMD EPYC).", "Together these used 8.5 vCPU-minutes."]}}